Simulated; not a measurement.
{"formula": "Cs3SrPb2F9", "space_group": "P-3m1", "property": "spin–orbit splittings at the band edges", "method": {"name": "r²SCAN with spin–orbit coupling", "program": "dft", "known_error": "In our tests on 11 semiconductors with no atom heavier than tellurium, r²SCAN's split-off energies were typically 5% under the measured ones (in Carrier and Wei, arXiv:cond-mat/0403409), while its gaps are usually too narrow, and its spin splittings have had only one test against measurement (Sakano et al., arXiv:1205.3005)."}, "notes": ["The bands, and so the gap, were made self-consistent with spin–orbit coupling, with no atom moved.", "The crystal has an inversion, which with time reversal keeps every level twofold, so no band's spins are split.", "The remaining notes are on the crystal's structure and ground state.", "Without spin–orbit coupling, the gap in r²SCAN of a halide of Tl or Pb is typically about 10% too narrow.", "With spin–orbit coupling a gap in r²SCAN is usually too narrow, so it needn't be nearer the real one than the gap without."], "values": {"r²SCAN_gap_without_the_coupling_eV": 4.53, "r²SCAN_gap_with_the_coupling_eV": 3.59, "valence_top_at": "Γ", "conduction_bottom_at": "A", "valence_spin_splitting_meV": 0, "valence_spin_splitting_coefficient_α_eV_Å": 0, "conduction_spin_splitting_meV": 0, "conduction_spin_splitting_coefficient_α_eV_Å": 0}, "structure": {"cell": {"a": 6.804, "c": 8.334}, "sites": [["Cs", "1a", 0, 0, 0], ["Cs", "2d", "1/3", "2/3", 0.329], ["Sr", "1b", 0, 0, 0.5], ["Pb", "2d", "1/3", "2/3", 0.8297], ["F", "3e", 0.5, 0, 0], ["F", "6i", 0.1647, 0.8353, 0.6648]], "relaxed_in": "r²SCAN", "starting_structure": "a calculated one from the Alexandria database"}, "ground_state": {"method": "r²SCAN", "program": "dft", "energy_above_hull_meV_per_atom": 16, "magnetic_order": "none"}, "notes_on_the_results": {"notes": ["Without the coupling, neither edge is a threefold level that lies clear of the other bands, so no split-off energy is given."]}, "run_times": {"this_property": ["r²SCAN+SOC single point with band energies (15 atoms, 36 k-points, with a search for the band edges over many further k-points): 11 s on 16 vCPUs (AMD EPYC)."]}}